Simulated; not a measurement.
{"formula": "Hf4Ni2SbP", "space_group": "Pm", "property": "Bader charges", "method": {"name": "r²SCAN, with Bader's analysis of the density", "program": "our DFT code", "known_error": "In our tests on over 100 crystals, our DFT code's and VASP's mean charges of an element differed by 0.01 e in the median, and by about 0.3 e at most, in perchlorates, where our DFT code's match a calculation with all the electrons."}, "notes": ["Sites are numbered by element in the order of the structure's list, and are given only where an element's atoms differ by 0.05 e or more.", "A Bader charge is not an oxidation state: in a salt it's usually smaller, and in an alloy it also counts how the atoms share the space.", "Our own script averages the atoms' charges, and gives any maximum of the density on a bond between two like atoms of a non-metal or metalloid to those atoms.", "Electrons between the atoms, as in an electride, count as an atom's unless the density has a maximum there.", "The values leave out spin–orbit coupling."], "values": {"mean_charges_e": {"Hf": 1.48, "Ni": -1.45, "Sb": -1.34, "P": -1.69}, "charges_of_unlike_sites_e": {"Hf1": 1.49, "Hf2": 1.53, "Hf3": 1.39, "Hf4": 1.52, "Ni1": -1.41, "Ni2": -1.48}, "mean_basin_volumes_Å3": {"Hf": 14.9, "Ni": 17.8, "Sb": 25.5, "P": 20.1}}, "structure": {"cell": {"a": 5.335, "b": 3.658, "c": 7.656, "beta": 109.35}, "sites": [["Hf", "1a", 0, 0, 0], ["Hf", "1a", 0.4971, 0, 0.516], ["Hf", "1b", 0.0895, 0.5, 0.68], ["Hf", "1b", 0.5317, 0.5, 0.1252], ["Ni", "1a", 0.439, 0, 0.8681], ["Ni", "1b", 0.1724, 0.5, 0.2793], ["Sb", "1a", 0.9184, 0, 0.3684], ["P", "1b", 0.6483, 0.5, 0.7888]], "relaxed_in": "r²SCAN", "starting_structure": "a calculated one from the Open Quantum Materials Database"}, "ground_state": {"method": "r²SCAN", "program": "our DFT code", "energy_above_hull_meV_per_atom": 47, "magnetic_order": "none"}, "run_times": {"this_property": ["Our DFT code, r²SCAN single point with Bader charges (8 atoms, 630 k-points): 59 s on 16 vCPUs (Intel Xeon)."]}}